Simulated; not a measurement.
{"formula": "Li2PbNiO4", "space_group": "Imma", "property": "relaxed structure and formation energy", "method": {"name": "r²SCAN+U (U = 2.4 eV on Ni)", "program": "dft", "known_error": "On oxides and halides with a U in our tests, it missed measured formation enthalpies by 0.03 eV per atom and volumes by 1% on average. Its competing phases and elements may have used any of our builds. Put on one zero, their energies agreed within 0.13 meV per atom in nine of ten, but about one magnetic run in fifty ended in another state."}, "notes": ["A learned potential took the relaxation's first steps, and DFT finished it. No distortion of lower symmetry was looked for, except any that an order of spins or orbitals brings, so the crystal may be unstable against one.", "The values with spin–orbit coupling rest on a further run, with no atom moved and the spins started along c. All the others leave it out. In our tests on four compounds of Pb, formation energies lay 0.12 eV per atom below measured enthalpies on average without the coupling, and 0.03 below with it.", "The hull is built from a list of measured and predicted phases of these elements, in the same method. Most of those were relaxed by a learned potential and then loosely by DFT, which in a few left the potential's cell as it was.", "The energies of the metals with a U, and of O₂, F₂ and Cl₂, each have a shift that is fitted to measured formation enthalpies.", "A label such as Li1 counts that element's sites, in the structure's order.", "The formation energy is relative to bcc Li, fcc Pb, Ni's fitted energy and O₂'s fitted energy.", "Our list of phases has no other structure of this formula, so none was compared.", "Its gap is called direct or indirect in the zone of the magnetic cell, which is twice as large as the crystal's primitive cell and folds its bands.", "In our tests on oxides of divalent Mn or Ni, the gap in r²SCAN with a U was mostly too narrow, by up to 1.8 eV.", "r²SCAN+U can choose the wrong magnetic order, or give one to a crystal that really has none."], "structure": {"cell": {"a": 6.148, "b": 6.377, "c": 8.517}, "sites": [["Li", "4a", 0, 0, 0], ["Li", "4c", 0.25, 0.25, 0.25], ["Pb", "4b", 0, 0, 0.5], ["Ni", "4d", 0.25, 0.25, 0.75], ["O", "8h", 0, 0.0202, 0.748], ["O", "8i", 0.2507, 0.25, 0.9989]], "relaxed_in": "r²SCAN+U (U = 2.4 eV on Ni)", "before_relaxation": {"source": "a calculated one from the Alexandria database", "space_group": "Imma", "cell": {"a": 6.213, "b": 6.435, "c": 8.633}, "sites": [["Li", "4a", 0, 0, 0], ["Li", "4c", 0.25, 0.25, 0.25], ["Pb", "4b", 0, 0, 0.5], ["Ni", "4d", 0.25, 0.25, 0.75], ["O", "8h", 0, 0.0198, 0.7479], ["O", "8i", 0.2492, 0.25, 0.9985]]}}, "values": {"formation_energy_eV_per_atom": -1.531, "energy_above_hull_meV_per_atom": 20, "band_gap_eV": 1.37, "gap_is_direct": true, "least_direct_gap_eV": 1.37, "density_g_per_cm3": 6.84, "volume_Å3_per_atom": 10.43, "magnetic_order": "antiferromagnetic", "kind_of_order_is_decided_in_this_method": true, "net_moment_μB_per_formula_unit": 0.0, "formation_energy_with_spin_orbit_eV_per_atom": -1.501, "band_gap_with_spin_orbit_eV": 1.39, "dimensions_of_bonding": 3, "is_polar": false, "nearest_neighbours_Å": {"Ni–O": 2.12, "Pb–O": 2.12, "Li–O": 2.14}, "neighbours": {"Li1": "6 O (2 at 2.15 and 4 at 2.22 Å) [LiO₆ octahedron]", "Li2": "6 O (2 at 2.14 and 4 at 2.31 Å) [LiO₆ octahedron, angles 83 to 97°]", "Pb": "6 O (2 at 2.12 and 4 at 2.21 Å) [PbO₆ octahedron]", "Ni": "6 O at 2.12 Å [NiO₆ octahedron]", "O1": "1 Pb at 2.12 Å, 2 Ni at 2.12 Å and 3 Li (1 at 2.15 and 2 at 2.31 Å)", "O2": "1 Ni at 2.12 Å, 3 Li (1 at 2.14 and 2 at 2.22 Å) and 2 Pb at 2.21 Å"}, "shortest_distances_of_other_pairs_Å": {"Li–Li": 3.07, "Li–Pb": 3.07, "Li–Ni": 3.07, "Pb–Ni": 3.07, "Ni–Ni": 3.07, "Pb–Pb": 3.19}, "lowest_mixture_of_other_formulas": [{"formula": "Li2PbO3", "space_group": "C2/c", "share_of_atoms": 0.75, "formation_energy_eV_per_atom": -1.657, "structure_is_from": "the Materials Project"}, {"formula": "NiO", "space_group": "Fm-3m", "share_of_atoms": 0.25, "formation_energy_eV_per_atom": -1.234, "structure_is_from": "the Materials Project"}], "energy_above_that_mixture_meV_per_atom": 20}, "notes_on_the_results": {"notes": ["Through its 6 O, Li1 shares edges with 6 Li, 2 Pb and 4 Ni, and corners with 6 Pb. Through its 6 O, Li2 shares edges with 6 Li, 4 Pb and 2 Ni, and corners with 6 Ni. Through its 6 O, Pb shares edges with 6 Li, 2 Pb and 4 Ni, and corners with 6 Li. Through its 6 O, Ni shares edges with 6 Li, 4 Pb and 2 Ni, and corners with 6 Li.", "Occupations of the d shells' natural orbitals, out of 1 for each spin, with U = 2.4 eV on Ni: Ni, majority 1.00 × 5 and minority 1.00, 0.99 × 2, 0.16, 0.15."]}, "run_times": {"relaxation_and_ground_state": ["The learned potential PET-OMat, first guess at the structure, which DFT may not use (16 atoms): 8 s on 4 vCPUs (Intel Xeon).", "r²SCAN+U single point, 7 runs: from 7 s (16 atoms, 4×4×4 k-mesh, light settings) to 25 s (32 atoms, 36 k-points, spin-polarised, light settings) on 4 vCPUs (Intel Xeon), summing to 1.9 min.", "r²SCAN+U single point, 7 runs (spin-polarised): from 7 s (32 atoms, 32 k-points, light settings) to 25 s (32 atoms, 108 k-points) on 16 vCPUs (Intel Xeon), summing to 91 s.", "r²SCAN+U relaxation (16 atoms, 4×4×4 k-mesh, spin-polarised, 7 steps): 15 s on 16 vCPUs (Intel Xeon).", "r²SCAN+U single point with band energies, 3 runs (32 atoms, spin-polarised): from 10 s (24 k-points, bands at 12 k-points) to 34 s (108 k-points, bands at 4 k-points) on 16 vCPUs (Intel Xeon), summing to 72 s.", "r²SCAN+U+SOC single point with band energies (32 atoms, 24 k-points, bands at 12 k-points): 45 s on 16 vCPUs (Intel Xeon).", "Together these used 68 vCPU-minutes."]}}